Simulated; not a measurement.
{"formula": "NbRhCu", "space_group": "I4mm", "property": "electric field gradients and quadrupole couplings", "method": {"name": "r²SCAN", "program": "dft", "known_error": "In our tests on 74 crystals, 83 quadrupole couplings of various elements lay typically 10% from the measured ones, and within 25% four times in five, though small ones can be far off."}, "notes": ["The gradients are for atoms at rest. Vzz is the tensor's principal value of largest size. A coupling is the size of eQVzz/h, for the isotope's tabulated quadrupole moment Q (Stone, IAEA, INDC(NDS)-0833, 2021)."], "caution": "Some of these results are doubtful; see the notes after them.", "structure": {"cell": {"a": 3.274, "c": 8.195}, "sites": [["Nb", "2a", 0, 0, 0], ["Rh", "2a", 0, 0, 0.3409], ["Cu", "2a", 0, 0, 0.6719]], "relaxed_in": "r²SCAN", "starting_structure": "a calculated one from the Alexandria database"}, "values": {"sites": {"Nb": {"Vzz_1e21_V_per_m2": -0.9, "asymmetry": 0.0, "isotope": "93Nb", "quadrupole_coupling_size_MHz": 6.96, "highest_NQR_line_MHz": 1.16}, "Rh": {"Vzz_1e21_V_per_m2": -6.4, "asymmetry": 0.0}, "Cu": {"Vzz_1e21_V_per_m2": -0.59, "asymmetry": 0.0, "Vzz_axis": "along c (along its bonds to Nb and Rh)", "isotope": "63Cu", "quadrupole_coupling_size_MHz": 3.12, "highest_NQR_line_MHz": 1.56}}}, "ground_state": {"method": "r²SCAN", "program": "dft", "energy_above_hull_meV_per_atom": 52, "magnetic_order": "none"}, "notes_on_the_results": {"notes": ["By Löwdin's projections, Cu's d orbitals hold 9.64 electrons, and dxy + dx²−y² − (dxz + dyz)/2 − dz² is +0.03, with z along the axis of Vzz. These counts move charge from anions to cations, so they compare only between sites with like neighbours, and to about 0.03 electron. A positive imbalance makes Vzz more positive, but uneven p orbitals, which aren't counted, often outweigh it.", "At Nb and Rh, a coarser mesh of k-points may change the gradient by up to a quarter, or by 0.04 × 10²¹ V/m² where it is small."]}, "run_times": {"this_property": ["r²SCAN single point with electric field gradients (3 atoms, 23,328 k-points): 27 s on 16 vCPUs (Intel Xeon).", "r²SCAN single point with electric field gradients (3 atoms, 9,000 k-points): 19 s on 4 vCPUs (AMD EPYC).", "r²SCAN single point (3 atoms, 4,800 k-points): 13 s on 4 vCPUs (AMD EPYC).", "Together these used 9.3 vCPU-minutes."]}}